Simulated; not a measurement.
{"formula": "ZrNi3Zn9", "space_group": "C2/m", "property": "plasma frequency and Fermi velocity", "method": {"name": "r²SCAN", "program": "The DFT code and BoltzTraP2 26.3.1", "known_error": "In our tests on 28 metals, its plasma frequencies missed the measured ones by 13% in the median and were mostly too high, most of all in the magnets Fe and FeSn, at 1.7 and 2.6 times the measured."}, "notes": ["BoltzTraP2 interpolated the bands from 7251 irreducible k-points. The sums over the Fermi surface are at 300 K, without spin–orbit coupling. The plasma frequency is Drude's, unscreened. All electrons are taken to have one mean free path λ, which isn't calculated. Correlations that make electrons heavier are left out."], "values": {"plasma_frequency_eV": 3.63, "rms_fermi_velocity_1e5_m_per_s": 4.34, "resistivity_times_mean_free_path_1e-16_ohm_m2": 17.3, "lowest_plasma_frequency_eV": 3.46, "highest_plasma_frequency_eV": 3.95, "resistivity_times_mean_free_path_along_best_axis_1e-16_ohm_m2": 15.1, "resistivity_times_mean_free_path_along_worst_axis_1e-16_ohm_m2": 18.8}, "structure": {"cell": {"a": 4.912, "b": 11.969, "c": 6.455, "beta": 111.72}, "sites": [["Zr", "2a", 0, 0, 0], ["Ni", "2c", 0, 0, 0.5], ["Ni", "4e", 0.25, 0.25, 0], ["Zn", "2d", 0, 0.5, 0.5], ["Zn", "8j", 0.1088, 0.3904, 0.2123], ["Zn", "8j", 0.1546, 0.1748, 0.3369]], "relaxed_in": "r²SCAN", "starting_structure": "a calculated one from the Alexandria database"}, "ground_state": {"method": "r²SCAN", "program": "dft", "energy_above_hull_meV_per_atom": 5, "magnetic_order": "none"}, "notes_on_the_results": {"notes": ["The plasma frequency is 3.95 eV along c, 3.47 along b and 3.46 normal to the bc plane, with a root mean square of 3.63. On their own k-mesh, these sums have 0.36 states per eV and atom at the Fermi level.", "The resistivity times λ is 15.1 × 10⁻¹⁶ Ω m² along c, 18.4 normal to the bc plane and 18.8 along b, with a harmonic mean of 17.3."]}, "run_times": {"this_property": ["r²SCAN single point with band energies, 14 runs (13 atoms, 324 k-points): from 16 s (bands at 138 k-points) to 53 s (bands at 1,450 k-points) on 16 vCPUs (AMD EPYC), summing to 9.0 min.", "BoltzTraP2, band interpolation and Boltzmann transport, 4 runs (13 atoms, 6 bands): from 5 s (138 irreducible k-points) to 46 s (2,529 irreducible k-points) on 4 vCPUs (AMD EPYC), summing to 66 s.", "BoltzTraP2, band interpolation and Boltzmann transport (13 atoms, 6 bands, 7,251 irreducible k-points): 2.2 min on 32 vCPUs (AMD EPYC).", "Together these used 3.7 vCPU-hours."]}}